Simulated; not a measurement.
{"formula": "LaRh2Zn3", "space_group": "P6/mmm", "property": "Bader charges", "method": {"name": "r²SCAN, with Bader's analysis of the density", "program": "our DFT code", "known_error": "In our tests on over 100 crystals, our DFT code's and VASP's mean charges of an element differed by 0.01 e in the median, and by about 0.3 e at most, in perchlorates, where our DFT code's match a calculation with all the electrons."}, "notes": ["A Bader charge is not an oxidation state: in a salt it's usually smaller, and in an alloy it also counts how the atoms share the space.", "Our own script averages the atoms' charges, and gives any maximum of the density on a bond between two like atoms of a non-metal or metalloid to those atoms.", "Electrons between the atoms, as in an electride, count as an atom's unless the density has a maximum there."], "structure": {"cell": {"a": 5.417, "c": 4.118}, "sites": [["La", "1a", 0, 0, 0], ["Rh", "2c", "1/3", "2/3", 0], ["Zn", "3g", 0.5, 0, 0.5]], "relaxed_in": "r²SCAN", "starting_structure": "a calculated one from the Open Quantum Materials Database"}, "values": {"mean_charges_e": {"La": 1.48, "Rh": -0.81, "Zn": 0.04}, "mean_basin_volumes_Å3": {"La": 21.9, "Rh": 19.2, "Zn": 14.8}}, "ground_state": {"method": "r²SCAN", "program": "our DFT code", "energy_above_hull_meV_per_atom": 78, "magnetic_order": "none"}, "notes_on_the_results": {"notes": ["The remaining notes are on the crystal's structure and ground state.", "The crystal lies 78 meV per atom above another structure of this formula, one from our own calculations in space group P6/mmm too but with its atoms arranged differently."]}, "run_times": {"this_property": ["Our DFT code, r²SCAN single point with Bader charges (6 atoms, 972 k-points): 19 s on 4 vCPUs (AMD EPYC)."]}}